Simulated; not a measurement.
{"step": "Co(Me-amd)2* → Co(Me-amd)* + Me-amd*", "covered_by": "CH3*, 8 in the cell, or 5.4 a nm²", "abbreviations": {"Me-amd": "N,N'-dimethylacetamidinate, C4H9N2"}, "face": "CoSi₂(111)", "about": "Part of a network of reactions for the thermal atomic layer deposition of CoSi2 on itself. The slab was cut from the crystal at rev-vdW-DF2's lattice (a = 5.349 Å), and is 10.7 Å thick, with its lowest 50% of atoms held and Si outermost. In rev-vdW-DF2 it had the lowest surface energy of 18 endings of 9 low-index faces that aren't polar, each in its smallest cell, at chemical potentials midway between those of the film's equilibria with its two neighbouring solids. In rev-vdW-DF2's tests of this slab with Cl, CO and an adatom, a finer k-mesh than the energies' moved an energy of adsorption by up to 0.02 eV (1.6%), a wider cell (where the site was the same) by 0.01 eV (1.2%), and more held layers by 0.09 eV (7.5%), where the percentages are of those energies' mean size.", "method": "Plane-wave PAW DFT in our DFT code. rev-vdW-DF2 made the structures and vibrations, from starts that learned potentials proposed, and r²SCAN+rVV10, optB88-vdW and RPBE are single points on those structures. optB88-vdW is close kin to rev-vdW-DF2, so their agreement shows little. RPBE has no dispersion, so it binds large fragments too weakly, to the slab and to each other. A star marks what is adsorbed. Energies are electronic, with no zero-point energy unless they say so. PET-MAD ran with D3 dispersion. The slab is Co48Si96, with its lowest 72 atoms held, in a cell of 1.49 nm² by 30 Å, with a dipole correction. Its k-mesh is 2×2 shifted for structures and 3×3 shifted for energies, which are extrapolated from a Gaussian smearing of 0.2 eV. Each energy had a search for lower electronic states. rev-vdW-DF2's also tested for a magnet, and the other methods have spin only where it found one. In a bond or a structure the slab's atoms are marked (s) and the layer's (l), and z is from the slab's highest atom under the layer alone. Atoms count as bonded within 1.22 times the sum of their covalent radii plus 0.1 Å, and hollows of different stacking aren't told apart. Wavenumbers are with the slab held still, so by the reduced mass the stretch of a bond to one of its atoms is too low, by up to about half where that atom is much the lighter. The layer is held still too, so the stretch of a heavy atom's bond to one of its light atoms can be several times too low. The layer's copies are spectators, and whatever the equation names is added to them. Every structure has that same count, which stay whole on the slab but are arranged anew, and its energy is taken against the layer alone, as its own search arranged it, which needn't be the lowest way. What is added can squeeze the spectators into the rest of a small cell, which can cost more than on a wide face at this coverage. Only a metal atom that is added, bare or in a complex, may bond to spectators, and not if one of its ligands is their like. Any other bond to one counts as another species, and so as another step. Whether such a layer would form, or last at a process's temperature, isn't tested here. Each reactant and product is at its lowest found, in a cell of its own with the whole layer. But Co(Me-amd)2* was sought by landing the free molecule, so a lower form may lie behind a barrier. A path may pass through such a form, and the values still count from the given one.", "the_layer_alone_in_rev-vdW-DF2": {"copies_by_their_bonds": {"C to 1 Si": 8}, "it_rebuilds_the_face": "It moves atoms of the slab by up to about 0.9 Å."}, "search": "The learned potential PET-MAD began 32 scans, tried tops in 112 further arrangements of the spectators, and refined the lowest. Another search began from a low pose of Co(Me-amd)2* that DFT had relaxed. DFT tried only the lowest few paths, and a lower one may exist. Moves between sites, of the spectators too, are taken to be faster than the step.", "known_errors": ["Against 15 barriers of small molecules on Ru, Rh, Ir and NiAl, derived from measurements (three are those of functionals that match molecular beams, one of them RPBE), the mean absolute error was 0.41 eV (46% of the mean size) in rev-vdW-DF2, 0.50 (55%) in r²SCAN+rVV10, 0.35 (39%) in optB88-vdW and 0.16 (18%) in RPBE. On average rev-vdW-DF2 put the 7 from the gas 0.56 eV (77%) too low, the 5 splittings on the surface 0.29 eV (31%) too low and the 3 recombinations 0.28 eV (22%) too high. In rev-vdW-DF2, 29 differences between them of over 0.2 eV (0.87 on average) were 58% off, and 86% had the right sign. So rev-vdW-DF2 missed our pass mark (0.2 eV and 25%, with differences under 50% off and 85% right in sign). RPBE met it. Trends between faces are barely tested. No measured case had a halogen, a precursor or a large ligand, or was on Mo or a silicide.", "In all 26 whole reactions that were checked against tabulated enthalpies (of metal halides, carbonyls and RuO₄), all four methods put the way from the gaseous precursor to the film too far uphill, by a mean 1.6 to 1.9 eV a molecule (47% to 57% of the mean size). Their spread doesn't show this error, and how it's shared among the steps is unknown.", "That check is of clean faces. Among spectators only two values were checked, water's binding among O on Ru and CO's barrier to burning among O on Rh (with 0.44 of a layer, against the measured 0.5), and the mean absolute error was 0.18 eV (20% of the mean size) in rev-vdW-DF2, 0.33 (37%) in r²SCAN+rVV10, 0.18 (21%) in optB88-vdW and 0.27 (30%) in RPBE. These are too few for a pass.", "A lower arrangement may exist. A fragment that is no step's reactant has seldom had such a start.", "Of 161 random states and tops on covered faces, a search twice as long from another seed found one lower by over 0.1 eV for 29 (18%), by 1.12 eV at most, and only a higher one for 25. It found one for 1 of the 2 that had none.", "In 14 random cases with no spin in the narrower cells, VASP's r²SCAN+rVV10 gave the saddles' heights over their two ends within 0.008 eV of this program's on average (1.0% of their mean size), and 0.04 eV at worst."], "outcome": "The top is a saddle that was converged on DFT's forces, with a negative curvature along its mode. DFT relaxations from its two sides gave the structures before and after it. Those could stop at 0.05 eV/Å, so either may be a shelf and no true minimum.", "top_above_the_reactants_eV": {"covered": {"rev-vdW-DF2": 0.23, "r²SCAN+rVV10": 0.36, "optB88-vdW": 0.16, "RPBE": 0.18, "range": "0.20 eV, 86% of their mean size (0.20 eV without RPBE)"}}, "top_above_the_free_molecule_eV": {"covered": {"rev-vdW-DF2": -2.6, "r²SCAN+rVV10": -2.69, "optB88-vdW": -2.8, "RPBE": 1.0, "range": "3.80 eV, 167% of their mean size (0.20 eV without RPBE)", "signs": "differ, but only by RPBE's"}}, "entrance": "PET-MAD pressed the molecule through the layer onto the slab and lifted it off in several ways, and DFT relaxed only the highest point of the lowest one or two, with the height of its centre held and springs that keep its bonds from stretching far, which can raise it. A point whose layer then moved by over 0.8 Å is passed over, so the easiest way in may be lower. It lay 3.2 Å from the slab, and at -0.48 eV against the free molecule in rev-vdW-DF2. So no clear barrier over the gas was seen, but the potential may hide one further in.", "rates": {"about": "By transition-state theory, at kT/h over the highest in free energy of the top and the two sides, with no tunnelling, diffusion or count of equivalent paths. Where two fragments meet, a constant is per site, and is to be multiplied by both coverages. The adsorbate's atoms vibrate harmonically on a rigid slab, with imaginary modes and those under 50 cm⁻¹ raised to that, which understates the entropy of what is loosely bound. They leave out the layer's own vibrations and the entropy of its arrangements. The products apart have no energy here, so no rise to them is counted.", "°C": [200, 300, 400], "forward": {"rev-vdW-DF2_zero_point_change_to_the_top_eV": -0.03, "rev-vdW-DF2_prefactor_over_the_top_at_300_°C_per_s": "8.0e+12", "log10_rate_constant_per_s": {"rev-vdW-DF2": [10.7, 11.1, 11.4], "r²SCAN+rVV10": [9.3, 10.0, 10.4], "optB88-vdW": [11.4, 11.7, 11.9], "RPBE": [11.2, 11.6, 11.8], "range": [2.1, 1.7, 1.5], "range_without_RPBE": [2.1, 1.7, 1.5]}}, "from_the_gas": {"about": "Of an ideal gas that is trapped at every collision, and then either leaves or takes this step, on 15 sites a nm². It assumes a free way to where the path begins, which may be a ready hole in the layer, so the real chance may be orders of magnitude lower.", "collisions_per_site_and_s_at_10_Pa": [5300.0, 4800.0, 4500.0], "log10_chance_per_collision_if_the_way_in_is_free": {"rev-vdW-DF2": [0.0, 0.0, 0.0], "r²SCAN+rVV10": [0.0, 0.0, 0.0], "optB88-vdW": [0.0, 0.0, 0.0], "RPBE": [-25.0, -22.8, -21.3], "range": [25.0, 22.8, 21.3], "range_without_RPBE": [0.0, 0.0, 0.0]}}}, "in_rev-vdW-DF2": {"apart": {"Co(Me-amd)2*": "Co to 2 Co and 4 Si; N to 1 Si (×2)"}, "along_the_path": {"before": {"eV_against_the_top_on_the_structures_mesh": -0.03, "parting_Co1–N12_Å": 2.15, "bonded": "Co to 2 Co and 3 Si; N to 1 Si (×2); N to 1 Co"}, "top": {"eV_against_the_top_on_the_structures_mesh": 0.0, "parting_Co1–N12_Å": 2.49, "bonded": "Co to 2 Co and 4 Si; N to 1 Si (×2); N to 1 Co"}, "after": {"eV_against_the_top_on_the_structures_mesh": -0.11, "parting_Co1–N12_Å": 3.13, "bonded": "Co to 3 Co and 4 Si; N to 1 Si (×2); N to 1 Co"}}, "at_the_top": {"bonds_to_the_slab_Å": {"Co1–Si(s)": [2.15, 2.28, 2.37, 2.77], "Co1–Co(s)": [2.45, 2.59], "N6–Si(s)": [1.84], "N12–Co(s)": [2.03], "N21–Si(s)": [1.88]}, "own_bonds_Å": {"C2–N6": 1.45, "N6–C7": 1.34, "C7–C8": 1.5, "C7–N12": 1.33, "N12–C13": 1.46, "C17–N21": 1.45, "N21–C22": 1.35, "C22–C23": 1.51, "Co1–N27": 1.92, "C22–N27": 1.32, "N27–C28": 1.46}, "bader_charge_e": -1.37, "bader_charges_e": {"Co1": 0.01, "C2": 0.35, "N6": -1.42, "C7": 1.01, "C8": 0.02, "N12": -1.11, "C13": 0.32, "C17": 0.34, "N21": -1.39, "C22": 1.03, "C23": 0.01, "N27": -1.12, "C28": 0.33}, "work_function_eV": {"the_layer_alone": 4.21, "with_it": 3.07}, "moment_of_the_cell_μB": 0.52, "wavenumbers_cm-1": "52 58 72 117 121 132 149 158 161 172 179 196 211 221 231 244 254 258 268 273 298 305 319 339 349 381 402 444 450 542 549 552 555 620 633 819 821 969 977 998 1002 1036 1038 1077 1082 1093 1103 1116 1123 1145 1156 1173 1179 1345 1347 1369 1375 1377 1381 1406 1416 1419 1420 1427 1432 1435 1439 1445 1450 1459 1460 1466 1474 1502 1553 2879 2903 2911 2924 2942 2942 2965 2970 2984 2995 3003 3024 3046 3058 3063 3072 3085 3099", "to_the_nearest_spectators_Å": ["H5–H(l) 2.11", "H19–H(l) 2.14", "H20–C(l) 2.25"], "structure_Å": "Co1 0.00 0.00 0.90; C2 3.18 1.27 2.76; H3 2.32 1.61 3.37; H4 4.02 1.03 3.43; H5 3.48 2.09 2.11; N6 2.80 0.16 1.91; C7 2.32 -0.96 2.48; C8 2.64 -1.25 3.92; H9 3.63 -0.84 4.17; H10 1.91 -0.77 4.59; H11 2.65 -2.32 4.13; N12 1.55 -1.76 1.74; C13 1.08 -3.00 2.35; H14 1.85 -3.80 2.30; H15 0.22 -3.35 1.78; H16 0.77 -2.88 3.40; C17 -1.18 3.82 2.69; H18 -0.25 4.15 3.17; H19 -2.01 3.92 3.40; H20 -1.40 4.46 1.84; N21 -1.06 2.47 2.16; C22 -1.07 1.46 3.06; C23 -1.46 1.75 4.49; H24 -1.31 0.89 5.13; H25 -0.86 2.58 4.89; H26 -2.52 2.06 4.56; N27 -0.73 0.26 2.66; C28 -1.07 -0.88 3.51; H29 -2.06 -0.77 3.98; H30 -1.10 -1.78 2.90; H31 -0.33 -1.04 4.32; Si(s) 0.37 0.26 -1.34; Co(s) -1.85 0.29 -0.89; Co(s) 1.42 -1.61 -0.28; Si(s) -0.77 2.16 0.33; Si(s) 2.62 0.35 0.09; Si(s) -0.98 -1.68 -0.02; H(l) 5.39 2.96 2.36; H(l) -3.82 3.37 2.40; C(l) -0.64 6.59 1.79"}}, "notes": ["Each method takes the free molecule at its own lowest spin, with 1 unpaired electron in rev-vdW-DF2, but 3 in r²SCAN+rVV10. On the surface they all began from rev-vdW-DF2's spin, so one that favours another may bind it too weakly, by up to several tenths of an eV.", "On the clean face's lowest proposed path DFT found no saddle, as it only falls towards the products, so there is no top to compare.", "In RPBE the reactant lies above the free molecule at this structure, so barriers and rates from that state mean little there."], "doubts": ["Some of these results are doubtful; see the notes after them."], "notes_on_the_results": {"doubts": ["Co(Me-amd)2*, with the layer, moves an atom of the slab by about 0.97 Å, so it doesn't simply lie on the face as that was cut.", "In rev-vdW-DF2 2 of 4 starts of Co(Me-amd)2* didn't stay as they were. The lowest of those became Co(Me-amd)* + Me-amd*, 1.19 eV below the given state, which may be short-lived.", "On a rigid slab the saddle has no imaginary mode, so its lowest one is left out of the rates.", "The top, with the layer, moves an atom of the slab by about 0.87 Å, so it doesn't simply lie on the face as that was cut."]}, "run_times": ["a search for a fragment's layers with the learned potential PET-MAD (224 atoms): 6,232 s on 16 vCPUs (AMD EPYC).", "anneals by molecular dynamics, and relaxations with a learned potential, and not DFT (176 atoms): 115 s on one shared H100.", "relaxations with a learned potential, and not DFT (176 atoms): 1 s on one shared H100.", "rev-vdW-DF2 relaxation of a slab in our DFT code, 5 runs (176 atoms): 101 to 606 s each on 16 vCPUs (AMD EPYC, Intel Xeon).", "rev-vdW-DF2 single point on a slab in our DFT code, with a search for lower electronic states, 3 runs (176 atoms): 54 to 1,195 s each on 16 vCPUs (AMD EPYC, Intel Xeon).", "a search for a fragment's poses with the learned potential PET-MAD (175 atoms): 1,896 s on 16 vCPUs (AMD EPYC).", "a search for a step's saddles with the learned potential PET-MAD, 4 runs (175 to 207 atoms): 2,056 to 7,830 s each on 16 vCPUs (AMD EPYC, Intel Xeon).", "a search for a fragment's poses among spectators with the learned potential PET-MAD (207 atoms): 6,039 s on 16 vCPUs (AMD EPYC).", "rev-vdW-DF2 search for a saddle and its ends in our DFT code, with the learned potential PET-MAD choosing the steps, 3 runs (207 atoms): 1,061 to 3,458 s each on 16 vCPUs (AMD EPYC, Intel Xeon).", "r²SCAN+rVV10 single point on a slab in our DFT code, with a search for lower electronic states (176 atoms): 305 s on 16 vCPUs (AMD EPYC).", "optB88-vdW single point on a slab in our DFT code, with a search for lower electronic states (176 atoms): 122 s on 16 vCPUs (AMD EPYC).", "RPBE single point on a slab in our DFT code, with a search for lower electronic states (176 atoms): 102 s on 16 vCPUs (Intel Xeon).", "rev-vdW-DF2 single point on a slab in our DFT code, with a search for lower electronic states (207 atoms): 729 s on 32 vCPUs (Intel Xeon).", "r²SCAN+rVV10 single point on a slab in our DFT code, with a search for lower electronic states (207 atoms): 708 s on 32 vCPUs (Intel Xeon).", "optB88-vdW single point on a slab in our DFT code, with a search for lower electronic states (207 atoms): 491 s on 32 vCPUs (AMD EPYC).", "RPBE single point on a slab in our DFT code, with a search for lower electronic states (207 atoms): 463 s on 32 vCPUs (Intel Xeon).", "rev-vdW-DF2 force constants of an adsorbate by finite differences in our DFT code, 6 runs (207 atoms): 819 to 1,335 s each on 16 vCPUs (AMD EPYC, Intel Xeon)."]}